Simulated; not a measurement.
{"formula": "KHfCl14", "space_group": "P1", "property": "Bader charges", "method": {"name": "r²SCAN+rVV10, with Bader's analysis of the density", "program": "our DFT code", "known_error": "In our tests on over 100 crystals, our DFT code's and VASP's mean charges of an element differed by 0.01 e in the median, and by about 0.3 e at most, in perchlorates, where our DFT code's match a calculation with all the electrons."}, "notes": ["Sites are numbered by element in the order of the structure's list, and are given only where an element's atoms differ by 0.05 e or more.", "A Bader charge is not an oxidation state: in a salt it's usually smaller, and in an alloy it also counts how the atoms share the space.", "Our own script averages the atoms' charges, and gives any maximum of the density on a bond between two like atoms of a non-metal or metalloid to those atoms.", "The values leave out spin–orbit coupling.", "The remaining notes are on the crystal's structure and ground state.", "DFT overbinds the Cl₃⁻ ion. In our test of the free ion, Cl⁻ and Cl₂ bind by 1.07 eV in CCSD(T), but by 1.50 in r²SCAN and 1.29 in HSE06. So a crystal that holds it can seem more stable than it is, by about that difference for each ion. In our tests on three salts of Br₃⁻ and I₃⁻, which are measured from the solid halogens, r²SCAN and HSE06 differed by under 0.1 eV, against 0.6 to 0.7 for those of F₃⁻.", "r²SCAN+rVV10 can choose the wrong magnetic order, or give one to a crystal that really has none."], "caution": "The crystal's structure or ground state is in some doubt; see the notes after the results.", "values": {"mean_charges_e": {"K": 0.88, "Hf": 2.45, "Cl": -0.24}, "charges_of_unlike_sites_e": {"Cl1": -0.22, "Cl2": -0.59, "Cl3": -0.05, "Cl4": 0.0, "Cl5": -0.65, "Cl6": -0.09, "Cl7": -0.01, "Cl8": -0.02, "Cl9": -0.61, "Cl10": 0.04, "Cl11": -0.64, "Cl12": -0.61, "Cl13": -0.05, "Cl14": 0.17}, "mean_basin_volumes_Å3": {"K": 20.9, "Hf": 11.7, "Cl": 29.7}}, "structure": {"cell": {"a": 6.906, "b": 7.599, "c": 10.943, "alpha": 103.46, "beta": 106.79, "gamma": 111.41}, "sites": [["K", "1a", 0, 0, 0], ["Hf", "1a", 0.3498, 0.8123, 0.8291], ["Cl", "1a", 0.1576, 0.8023, 0.2122], ["Cl", "1a", 0.0116, 0.5919, 0.8471], ["Cl", "1a", 0.0111, 0.5193, 0.5786], ["Cl", "1a", 0.0794, 0.5411, 0.4129], ["Cl", "1a", 0.1843, 0.0226, 0.7675], ["Cl", "1a", 0.404, 0.4045, 0.2525], ["Cl", "1a", 0.4138, 0.4707, 0.0818], ["Cl", "1a", 0.4002, 0.3408, 0.5077], ["Cl", "1a", 0.502, 0.5755, 0.869], ["Cl", "1a", 0.4964, 0.1479, 0.5743], ["Cl", "1a", 0.5814, 0.0507, 0.0581], ["Cl", "1a", 0.595, 0.8931, 0.7102], ["Cl", "1a", 0.78, -0.0027, 0.4182], ["Cl", "1a", 0.9013, 0.8646, 0.2842]], "relaxed_in": "r²SCAN+rVV10", "starting_structure": "a calculated one from the Alexandria database"}, "ground_state": {"method": "r²SCAN+rVV10", "program": "our DFT code", "energy_above_hull_meV_per_atom": 107, "magnetic_order": "ferromagnetic", "kind_of_order_is_decided_in_this_method": false}, "notes_on_the_results": {"notes": ["The basins leave out 5% of the cell, where the density is under 0.001 electrons per bohr³.", "The remaining notes are on the crystal's structure and ground state.", "The crystal's relaxation moved far from the starting structure.", "Started from a learned potential's guess instead, DFT relaxes the crystal into another form, with space group P1 and 28.12 Å³ per atom, which is 30 meV per atom lower, and which the energy above the hull doesn't count.", "The magnetic order is undecided, since the lowest states are too close to rank with confidence.", "Where a spin is spread over several atoms, as here, the gap in r²SCAN+rVV10 was typically about half of HSE06's in our tests."]}, "run_times": {"this_property": ["Our DFT code, r²SCAN+rVV10 single point with Bader charges (16 atoms, 100 k-points, spin-polarised): 53 s on 16 vCPUs (AMD EPYC)."]}}